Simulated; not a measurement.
{"formula": "C20H14N2O", "space_group": "P-1", "property": "electric field gradients and quadrupole couplings", "method": {"name": "r²SCAN+rVV10", "program": "dft", "known_error": "In our tests on 74 crystals, 83 quadrupole couplings of various elements lay typically 10% from the measured ones, and within 25% four times in five, though small ones can be far off."}, "notes": ["The gradients are for atoms at rest. Vzz is the tensor's principal value of largest size. A coupling is the size of eQVzz/h, for the isotope's tabulated quadrupole moment Q (Stone, IAEA, INDC(NDS)-0833, 2021). A site's number counts its element's sites in the structure's order.", "Our tests had no ²H, and no ¹⁴N in a molecule. Where water or a CH₃, NH₃ or NH₄ group turns, a measured coupling is an average, and can be far smaller.", "The remaining notes are on the crystal's structure and ground state.", "In a crystal of molecules, the gap in r²SCAN+rVV10 was typically 35 to 45% narrower than by G₀W₀ in our tests."], "caution": "Some of these results are doubtful; see the notes after them.", "structure": {"cell": {"a": 8.347, "b": 9.529, "c": 10.399, "alpha": 112.67, "beta": 102.96, "gamma": 97.04}, "sites": [["C", "2i", -0.003, 0.2416, 0.0134], ["C", "2i", 0.0565, 0.2109, 0.1338], ["C", "2i", 0.079, 0.21, 0.9069], ["C", "2i", 0.1164, 0.6777, 0.4032], ["C", "2i", 0.1376, 0.8356, 0.4906], ["C", "2i", 0.2008, 0.6302, 0.2981], ["C", "2i", 0.198, 0.1479, 0.1477], ["C", "2i", 0.2207, 0.1459, 0.9198], ["C", "2i", 0.2451, 0.945, 0.472], ["C", "2i", 0.279, 0.1141, 0.0404], ["C", "2i", 0.2787, 0.18, 0.7042], ["C", "2i", 0.3044, 0.7415, 0.2786], ["C", "2i", 0.2986, 0.34, 0.7365], ["C", "2i", 0.305, 0.104, 0.8045], ["C", "2i", 0.304, 0.3479, 0.6031], ["C", "2i", 0.3207, 0.4789, 0.8618], ["C", "2i", 0.327, 0.8995, 0.3649], ["C", "2i", 0.3275, 0.4911, 0.5922], ["C", "2i", 0.3448, 0.618, 0.8492], ["C", "2i", 0.3474, 0.6246, 0.7156], ["H", "2i", -0.0077, 0.2366, 0.2174], ["H", "2i", 0.0323, 0.5915, 0.4165], ["H", "2i", 0.0319, 0.2327, 0.8127], ["H", "2i", 0.0698, 0.873, 0.5709], ["H", "2i", 0.1129, 0.7095, 0.9973], ["H", "2i", 0.1846, 0.507, 0.2308], ["H", "2i", 0.2442, 0.1265, 0.2428], ["H", "2i", 0.3189, 0.4759, 0.9646], ["H", "2i", 0.3314, 0.4945, 0.4899], ["H", "2i", 0.3698, 0.7055, 0.1965], ["H", "2i", 0.3636, 0.7272, 0.9439], ["H", "2i", 0.367, 0.7377, 0.7126], ["H", "2i", 0.3884, 0.0639, 0.0497], ["H", "2i", 0.409, 0.9864, 0.3511], ["O", "2i", 0.3977, 0.0116, 0.7923], ["N", "2i", 0.272, 0.1076, 0.5604], ["N", "2i", 0.2839, 0.2048, 0.4966]], "relaxed_in": "r²SCAN+rVV10", "starting_structure": "a measured one from the Crystallography Open Database"}, "values": {"sites": {"C1": {"Vzz_1e21_V_per_m2": 2.96, "asymmetry": 0.09}, "C2": {"Vzz_1e21_V_per_m2": 3.42, "asymmetry": 0.17}, "C3": {"Vzz_1e21_V_per_m2": 3.36, "asymmetry": 0.12}, "C4": {"Vzz_1e21_V_per_m2": 2.97, "asymmetry": 0.11}, "C5": {"Vzz_1e21_V_per_m2": 2.49, "asymmetry": 0.28}, "C6": {"Vzz_1e21_V_per_m2": 3.1, "asymmetry": 0.03}, "C7": {"Vzz_1e21_V_per_m2": 3.41, "asymmetry": 0.13}, "C8": {"Vzz_1e21_V_per_m2": 2.3, "asymmetry": 0.51}, "C9": {"Vzz_1e21_V_per_m2": -3.06, "asymmetry": 0.44}, "C10": {"Vzz_1e21_V_per_m2": 3.54, "asymmetry": 0.12}, "C11": {"Vzz_1e21_V_per_m2": 1.87, "asymmetry": 0.88}, "C12": {"Vzz_1e21_V_per_m2": 2.96, "asymmetry": 0.15}, "C13": {"Vzz_1e21_V_per_m2": 1.98, "asymmetry": 0.49}, "C14": {"Vzz_1e21_V_per_m2": 4.21, "asymmetry": 0.28}, "C15": {"Vzz_1e21_V_per_m2": -2.08, "asymmetry": 0.89}, "C16": {"Vzz_1e21_V_per_m2": 2.46, "asymmetry": 0.37}, "C17": {"Vzz_1e21_V_per_m2": 2.95, "asymmetry": 0.3}, "C18": {"Vzz_1e21_V_per_m2": 2.62, "asymmetry": 0.35}, "C19": {"Vzz_1e21_V_per_m2": 2.77, "asymmetry": 0.15}, "C20": {"Vzz_1e21_V_per_m2": 3.13, "asymmetry": 0.19}, "H1": {"Vzz_1e21_V_per_m2": 2.86, "asymmetry": 0.05, "isotope": "2H", "quadrupole_coupling_size_MHz": 0.198, "highest_NQR_line_MHz": 0.15}, "H2": {"Vzz_1e21_V_per_m2": 2.87, "asymmetry": 0.06, "isotope": "2H", "quadrupole_coupling_size_MHz": 0.198, "highest_NQR_line_MHz": 0.152}, "H3": {"Vzz_1e21_V_per_m2": 2.84, "asymmetry": 0.06, "isotope": "2H", "quadrupole_coupling_size_MHz": 0.196, "highest_NQR_line_MHz": 0.15}, "H4": {"Vzz_1e21_V_per_m2": 2.85, "asymmetry": 0.07, "isotope": "2H", "quadrupole_coupling_size_MHz": 0.197, "highest_NQR_line_MHz": 0.151}, "H5": {"Vzz_1e21_V_per_m2": 2.92, "asymmetry": 0.06, "isotope": "2H", "quadrupole_coupling_size_MHz": 0.201, "highest_NQR_line_MHz": 0.154}, "H6": {"Vzz_1e21_V_per_m2": 2.86, "asymmetry": 0.06, "isotope": "2H", "quadrupole_coupling_size_MHz": 0.197, "highest_NQR_line_MHz": 0.151}, "H7": {"Vzz_1e21_V_per_m2": 2.78, "asymmetry": 0.05, "isotope": "2H", "quadrupole_coupling_size_MHz": 0.192, "highest_NQR_line_MHz": 0.147}, "H8": {"Vzz_1e21_V_per_m2": 2.89, "asymmetry": 0.07, "isotope": "2H", "quadrupole_coupling_size_MHz": 0.199, "highest_NQR_line_MHz": 0.153}, "H9": {"Vzz_1e21_V_per_m2": 2.88, "asymmetry": 0.05, "isotope": "2H", "quadrupole_coupling_size_MHz": 0.199, "highest_NQR_line_MHz": 0.152}, "H10": {"Vzz_1e21_V_per_m2": 2.91, "asymmetry": 0.06, "isotope": "2H", "quadrupole_coupling_size_MHz": 0.201, "highest_NQR_line_MHz": 0.153}, "H11": {"Vzz_1e21_V_per_m2": 2.86, "asymmetry": 0.06, "isotope": "2H", "quadrupole_coupling_size_MHz": 0.197, "highest_NQR_line_MHz": 0.151}, "H12": {"Vzz_1e21_V_per_m2": 2.79, "asymmetry": 0.06, "isotope": "2H", "quadrupole_coupling_size_MHz": 0.193, "highest_NQR_line_MHz": 0.147}, "H13": {"Vzz_1e21_V_per_m2": 2.81, "asymmetry": 0.04, "isotope": "2H", "quadrupole_coupling_size_MHz": 0.194, "highest_NQR_line_MHz": 0.147}, "H14": {"Vzz_1e21_V_per_m2": 2.8, "asymmetry": 0.04, "isotope": "2H", "quadrupole_coupling_size_MHz": 0.194, "highest_NQR_line_MHz": 0.147}, "O": {"Vzz_1e21_V_per_m2": -17.6, "asymmetry": 0.16, "isotope": "17O", "quadrupole_coupling_size_MHz": 10.9, "highest_NQR_line_MHz": 3.24}, "N1": {"Vzz_1e21_V_per_m2": -4.98, "asymmetry": 0.57, "Vzz_axis": "at 88° to its shortest bond (to N)", "isotope": "14N", "quadrupole_coupling_size_MHz": 2.46, "highest_NQR_line_MHz": 2.2}, "N2": {"Vzz_1e21_V_per_m2": -8.57, "asymmetry": 0.89, "Vzz_axis": "at 70° to its shortest bond (to N)", "isotope": "14N", "quadrupole_coupling_size_MHz": 4.23, "highest_NQR_line_MHz": 4.12}}}, "ground_state": {"method": "r²SCAN+rVV10", "program": "dft", "energy_above_hull_meV_per_atom": 224, "magnetic_order": "none"}, "notes_on_the_results": {"notes": ["By Löwdin's projections, N1's p orbital along the axis of Vzz holds 1.41 electrons, and the two across it 1.14 each on average; N2's p orbital along the axis of Vzz holds 1.53 electrons, and the two across it 1.12 each on average. These counts move charge from anions to cations, so they compare only between sites with like neighbours, and to about 0.03 electron. In our tests such counts followed large changes of a gradient, but not always those of about 10%.", "Where the asymmetry is near 1, Vzz's sign and axis say little.", "The remaining notes are on the crystal's structure and ground state.", "Its volume ends 7% smaller than in the measured structure from which it began. The calculation leaves out thermal and zero-point expansion."]}, "run_times": {"this_property": ["r²SCAN+rVV10 single point with electric field gradients (74 atoms, 64 k-points): 61 s on 16 vCPUs (Intel Xeon).", "r²SCAN+rVV10 single point (74 atoms, 64 k-points): 1.8 min on 16 vCPUs (Intel Xeon).", "Together these used 45 vCPU-minutes."]}}